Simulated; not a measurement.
{"formula": "ZnAlF5", "space_group": "Immm", "property": "spin–orbit splittings at the band edges", "method": {"name": "r²SCAN with spin–orbit coupling", "program": "dft", "known_error": "In our tests on 11 semiconductors with no atom heavier than tellurium, r²SCAN's split-off energies were typically 5% under the measured ones (in Carrier and Wei, arXiv:cond-mat/0403409), while its gaps are usually too narrow, and its spin splittings have had only one test against measurement (Sakano et al., arXiv:1205.3005)."}, "notes": ["The bands, and so the gap, were made self-consistent with spin–orbit coupling, with no atom moved.", "The crystal has an inversion, which with time reversal keeps every level twofold, so no band's spins are split.", "Coordinates of k are in the reciprocal axes of the conventional cell.", "The remaining notes are on the crystal's structure and ground state.", "The gap of a halide in r²SCAN is typically 25 to 35% too narrow, by our tests."], "values": {"r²SCAN_gap_without_the_coupling_eV": 6.16, "r²SCAN_gap_with_the_coupling_eV": 6.15, "valence_top_at": "zone-boundary point k = (0.5, 0.5, 0)", "conduction_bottom_at": "Γ", "valence_spin_splitting_meV": 0, "valence_spin_splitting_coefficient_α_eV_Å": 0, "conduction_spin_splitting_meV": 0, "conduction_spin_splitting_coefficient_α_eV_Å": 0}, "structure": {"cell": {"a": 3.538, "b": 6.165, "c": 7.375}, "sites": [["Zn", "2a", 0, 0, 0], ["Al", "2c", 0.5, 0.5, 0], ["F", "2d", 0.5, 0, 0.5], ["F", "4h", 0, 0.2946, 0.5], ["F", "4i", 0, 0, 0.2572]], "relaxed_in": "r²SCAN", "starting_structure": "a calculated one, made by putting other elements into a structure from the Materials Project or the Crystallography Open Database and relaxing it with the learned potential PET-OMat"}, "ground_state": {"method": "r²SCAN", "program": "dft", "energy_above_hull_meV_per_atom": 43, "magnetic_order": "none"}, "notes_on_the_results": {"notes": ["Without the coupling, neither edge is a threefold level that lies clear of the other bands, so no split-off energy is given."]}, "run_times": {"this_property": ["r²SCAN+SOC single point with band energies (7 atoms, 144 k-points, with a search for the band edges over many further k-points): 8 s on 16 vCPUs (AMD EPYC)."]}}